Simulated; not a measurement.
{"formula": "Rb2GeS3", "space_group": "C2/m", "property": "surface energy and band edges", "of": {"face": "(1 1 -1)", "termination": "Rb, with S at 0.48 Å beneath it as cut"}, "method": {"name": "r²SCAN+rVV10 on a slab, with HSE06 for the band edges that are marked so", "program": "dft", "known_error": "In our tests on ten faces, ionisation energies were on average 0.4 eV off in HSE06 and 0.8 in r²SCAN, and up to 1.1 and 1.7 too low (MgO), and seven faces' affinities 0.3 and 0.4 eV off on average, and up to 0.9 and 1.2; the surface energy is untested."}, "notes": ["The cut breaks 15.4 Rb–S (3.43 to 3.82 Å) bonds per nm², for the two new faces together.", "The slab is bare and stoichiometric. A learned potential (PET-OMat) chose its cut and starting positions, from which r²SCAN+rVV10 relaxed it, with its middle held. A reconstruction may have been missed.", "The remaining notes are on the crystal's structure and ground state.", "The gap in r²SCAN+rVV10 is typically 20 to 30% too narrow, by our tests."], "caution": "The crystal's structure or ground state is in some doubt; see the notes after the results.", "structure": {"cell": {"a": 13.328, "b": 6.864, "c": 9.581, "beta": 124.89}, "sites": [["Rb", "4i", 0.082, 0, 0.3626], ["Rb", "4i", 0.3059, 0, 0.1844], ["Ge", "4i", 0.3804, 0, 0.8144], ["S", "4g", 0, 0.2552, 0], ["S", "4i", 0.2035, 0, 0.7739], ["S", "4i", 0.3873, 0, 0.5949]], "relaxed_in": "r²SCAN+rVV10", "starting_structure": "a measured one from the Crystallography Open Database", "slab": {"atoms": 36, "thickness_A": 16.6, "surface_cell": {"a": 7.5, "b": 8.66, "gamma": 86.6}}}, "values": {"surface_energy_J_per_m2": 0.24, "ionisation_energy_eV": 4.81, "electron_affinity_eV": 2.18, "ionisation_energy_hse06_eV": 5.24, "electron_affinity_hse06_eV": 1.85, "gap_at_face_eV": 2.63, "tensile_surface_stress_averaged_over_directions_N_per_m": 0.0, "outer_atoms_move_out_from_slab_middle_A": {"Rb": -0.23}}, "ground_state": {"method": "r²SCAN+rVV10", "program": "dft", "energy_above_hull_meV_per_atom": 0, "magnetic_order": "none"}, "notes_on_the_results": {"notes": ["The remaining notes are on the crystal's structure and ground state.", "Learned potentials relaxed some other structures of this formula and put them higher, and DFT didn't calculate them, so one may still be lower."]}, "run_times": {"this_property": ["The learned potential PET-OMat, first guess at the structure, which DFT may not use (12 atoms): 7 s on 4 vCPUs (Intel Xeon).", "The learned potential PET-OMat, screening and relaxations of candidate slabs, 3 runs (at most 128 atoms): from 40 s (1 face) to 4.5 min (14 faces) on 16 vCPUs, summing to 5.9 min.", "r²SCAN+rVV10 relaxation in a fixed cell, 6 runs (cell with vacuum): from 14 s (24 atoms, 6 k-points, 4 steps) to 31 s (36 atoms, 6 k-points, 5 steps) on 16 vCPUs (AMD EPYC), summing to 2.1 min.", "r²SCAN+rVV10 single point, 5 runs (9 k-points, cell with vacuum): from 11 s (24 atoms) to 17 s (36 atoms) on 16 vCPUs (AMD EPYC), summing to 65 s.", "r²SCAN+rVV10 single point, 7 runs: from 10 s (12 atoms, 36 k-points) to 24 s (24 atoms, 9 k-points, cell with vacuum) on 4 vCPUs (AMD EPYC), summing to 1.9 min.", "r²SCAN+rVV10 single point with band energies, 3 runs (36 atoms, 9 k-points, cell with vacuum): from 22 s (bands at 13 k-points) to 44 s (bands at 20 k-points) on 16 vCPUs (AMD EPYC), summing to 97 s.", "r²SCAN+rVV10 single point with band energies, 2 runs (12 atoms, bands at 1 k-point): 8 s (3×3×3 k-mesh) and 9 s (30 k-points) on 4 vCPUs (AMD EPYC).", "HSE06 single point with band energies (12 atoms, 30 k-points, bands at 2 k-points): 16 s on 16 vCPUs (AMD EPYC).", "HSE06 single point, 3 runs (24 atoms, 4 k-points, cell with vacuum): 21 to 32 s each on 16 vCPUs (AMD EPYC), summing to 83 s.", "Together these used 3.4 vCPU-hours.", "These runs were for 3 cuts of its faces together."]}}